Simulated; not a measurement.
{"material": "amorphous Sc₀.₉Ca₀.₁O₁.₄₅ on GaN", "family": "amorphous insulators on GaN and silicon carbide", "design": {"channel": "GaN", "host": "Sc", "guest": "Ca", "share": 0.1, "nitrogen": 0}, "what": "one periodic stack of amorphous Sc₀.₉Ca₀.₁O₁.₄₅ and GaN(0001), with two interfaces", "formula": "Ca5Ga120Sc42H18N120O77", "method": "Quenched from the melt with the learned potential PET-MAD, and partly relaxed in r²SCAN with the channel's inner planes held. The barriers use this stack's line-up, HSE06 edges for the channel, and dielectric-dependent PBE0 edges for the vibrating glass. The channel is two mirrored halves, whose backs are capped with hydrogen and face each other across a gap.", "check_against_measurements": {"summary": "Barriers for holes were compared with 18 photoemission values from three groups, mostly of simple oxides on GaN. A change of insulator within one group's values was 0.63 eV off, against 1.03 eV for predicting no change, but among the metal oxides alone it was hardly better than predicting no change. Barriers for electrons failed the same check (1.6 eV off, no better than no change), and oxynitrides, the interface's own dipole and the other properties are unchecked.", "properties": {"barrier for holes": {"bar": "missed, with an error in a change of 0.63 eV, where 0.5 was allowed and predicting no change gives 1.03", "least_change_taken_as_resolved": "0.65 eV"}}, "failed": {"barrier for electrons": "an error in a change of 1.63 eV, against a bar of 0.50 and 1.60 for predicting no change"}}, "known_limit": "Against 12 measured cases on GaN and SiC, ten of this method's conduction edges were within about 0.8 eV, as often high as low. MgO's was about 3 eV too low, and that of an oxide of Al and Ti 1.5 eV too high. So a change in the barrier for electrons between insulators was no better than predicting none.", "caveats": ["By our own rule, a cell is partly crystallised if its cations' strongest Bragg peak is over half a perfect crystal's. Glassy ones have 0.15 to 0.4 of it, and some lie between.", "The hybrid's gaps of these glasses can miss those of real films by about 2 eV either way. Silica's is 9.9 eV against a measured 8.9 (Afanas'ev and Stesmans, 2000), and MgO's barriers on GaN are 2.3 eV for holes and 0.1 for electrons, against a measured 1.2 and 2.8 (Supardan and colleagues, 2019)."], "quench_ps": 13.8, "partly_crystallised": false, "strongest_bragg_peak_of_the_cations": 0.217, "barriers_ev": {"electrons": 1.767, "holes": 1.15}, "r2scan_gap_at_one_k_point_ev": 2.082, "largest_force_left_ev_angstrom": 0.063, "structure_from_learned_potential": {"lattice_angstrom": [[9.567, 5.524, 0.0], [-9.567, 5.524, 0.0], [0.0, 0.0, 47.088]], "sites_fractional": [["Ga", 0.0006, 0.5023, 0.5943], ["Ga", 0.1676, 0.8368, 0.5967], ["Ga", 0.0003, 0.9976, 0.5955], ["Ga", 0.1671, 0.3333, 0.5945], ["Ga", 0.3374, 0.6725, 0.5955], ["Ga", 0.3354, 0.1696, 0.5983], ["Ga", 0.5033, 0.5049, 0.5981], ["Ga", 0.6664, 0.8359, 0.5983], ["Ga", 0.4991, 0.0024, 0.5971], ["Ga", 0.6646, 0.3346, 0.5967], ["Ga", 0.8332, 0.6706, 0.5962], ["Ga", 0.8313, 0.1675, 0.5948], ["N", 0.1689, 0.671, 0.5823], ["N", 0.3346, 0.0032, 0.5829], ["N", 0.1683, 0.1666, 0.5827], ["N", 0.3355, 0.5024, 0.583], ["N", 0.5027, 0.8387, 0.5827], ["N", 0.4999, 0.3368, 0.5831], ["N", 0.6673, 0.6706, 0.5829], ["N", 0.8328, 0.0, 0.5827], ["N", 0.6647, 0.1683, 0.5827], ["N", 0.8317, 0.5018, 0.5828], ["N", 0.0002, 0.8326, 0.5819], ["N", 0.9992, 0.3338, 0.5815], ["Ga", 0.1674, 0.6679, 0.5408], ["Ga", 0.3337, 0.0007, 0.5414], ["Ga", 0.1675, 0.1662, 0.541], ["Ga", 0.3345, 0.5006, 0.5411], ["Ga", 0.501, 0.8346, 0.5411], ["Ga", 0.4997, 0.3338, 0.5415], ["Ga", 0.6665, 0.6672, 0.5414], ["Ga", 0.8328, 0.9992, 0.5411], ["Ga", 0.6659, 0.1668, 0.5409], ["Ga", 0.8325, 0.5002, 0.541], ["Ga", 0.0001, 0.8329, 0.5407], ["Ga", 0.9998, 0.3332, 0.5403], ["N", 0.0, 0.5, 0.5271], ["N", 0.1667, 0.8333, 0.5271], ["N", 0.0, 0.0, 0.5271], ["N", 0.1667, 0.3333, 0.5271], ["N", 0.3333, 0.6667, 0.5271], ["N", 0.3333, 0.1667, 0.5271], ["N", 0.5, 0.5, 0.5271], ["N", 0.6667, 0.8333, 0.5271], ["N", 0.5, 0.0, 0.5271], ["N", 0.6667, 0.3333, 0.5271], ["N", 0.8333, 0.6667, 0.5271], ["N", 0.8333, 0.1667, 0.5271], ["Ga", 0.0, 0.5, 0.4855], ["Ga", 0.1667, 0.8333, 0.4855], ["Ga", 0.0, 0.0, 0.4855], ["Ga", 0.1667, 0.3333, 0.4855], ["Ga", 0.3333, 0.6667, 0.4855], ["Ga", 0.3333, 0.1667, 0.4855], ["Ga", 0.5, 0.5, 0.4855], ["Ga", 0.6667, 0.8333, 0.4855], ["Ga", 0.5, 0.0, 0.4855], ["Ga", 0.6667, 0.3333, 0.4855], ["Ga", 0.8333, 0.6667, 0.4855], ["Ga", 0.8333, 0.1667, 0.4855], ["N", 0.1667, 0.6667, 0.4719], ["N", 0.3333, 1.0, 0.4719], ["N", 0.1667, 0.1667, 0.4719], ["N", 0.3333, 0.5, 0.4719], ["N", 0.5, 0.8333, 0.4719], ["N", 0.5, 0.3333, 0.4719], ["N", 0.6667, 0.6667, 0.4719], ["N", 0.8333, 1.0, 0.4719], ["N", 0.6667, 0.1667, 0.4719], ["N", 0.8333, 0.5, 0.4719], ["N", 0.0, 0.8333, 0.4719], ["N", 1.0, 0.3333, 0.4719], ["Ga", 0.1667, 0.6667, 0.4304], ["Ga", 0.3333, 1.0, 0.4304], ["Ga", 0.1667, 0.1667, 0.4304], ["Ga", 0.3333, 0.5, 0.4304], ["Ga", 0.5, 0.8333, 0.4304], ["Ga", 0.5, 0.3333, 0.4304], ["Ga", 0.6667, 0.6667, 0.4304], ["Ga", 0.8333, 1.0, 0.4304], ["Ga", 0.6667, 0.1667, 0.4304], ["Ga", 0.8333, 0.5, 0.4304], ["Ga", 0.0, 0.8333, 0.4304], ["Ga", 1.0, 0.3333, 0.4304], ["N", 0.0, 0.5, 0.4168], ["N", 0.1667, 0.8333, 0.4168], ["N", 0.0, 0.0, 0.4168], ["N", 0.1667, 0.3333, 0.4168], ["N", 0.3333, 0.6667, 0.4168], ["N", 0.3333, 0.1667, 0.4168], ["N", 0.5, 0.5, 0.4168], ["N", 0.6667, 0.8333, 0.4168], ["N", 0.5, 0.0, 0.4168], ["N", 0.6667, 0.3333, 0.4168], ["N", 0.8333, 0.6667, 0.4168], ["N", 0.8333, 0.1667, 0.4168], ["Ga", 0.0, 0.5, 0.3752], ["Ga", 0.1667, 0.8333, 0.3752], ["Ga", 0.0, 0.0, 0.3752], ["Ga", 0.1667, 0.3333, 0.3752], ["Ga", 0.3333, 0.6667, 0.3752], ["Ga", 0.3333, 0.1667, 0.3752], ["Ga", 0.5, 0.5, 0.3752], ["Ga", 0.6667, 0.8333, 0.3752], ["Ga", 0.5, 0.0, 0.3752], ["Ga", 0.6667, 0.3333, 0.3752], ["Ga", 0.8333, 0.6667, 0.3752], ["Ga", 0.8333, 0.1667, 0.3752], ["N", 0.1667, 0.6667, 0.3616], ["N", 0.3333, 1.0, 0.3616], ["N", 0.1667, 0.1667, 0.3616], ["N", 0.3333, 0.5, 0.3616], ["N", 0.5, 0.8333, 0.3616], ["N", 0.5, 0.3333, 0.3616], ["N", 0.6667, 0.6667, 0.3616], ["N", 0.8333, 1.0, 0.3616], ["N", 0.6667, 0.1667, 0.3616], ["N", 0.8333, 0.5, 0.3616], ["N", 0.0, 0.8333, 0.3616], ["N", 1.0, 0.3333, 0.3616], ["H", 0.3333, 1.0, 0.34], ["H", 0.1667, 0.1667, 0.34], ["H", 0.3333, 0.5, 0.34], ["H", 0.5, 0.8333, 0.34], ["H", 0.6667, 0.6667, 0.34], ["H", 0.6667, 0.1667, 0.34], ["H", 0.8333, 0.5, 0.34], ["H", 0.0, 0.8333, 0.34], ["H", 1.0, 0.3333, 0.34], ["Ga", 0.0007, 0.4975, 0.0001], ["Ga", 0.1673, 0.8302, 0.0003], ["Ga", 0.0008, 0.998, 0.0003], ["Ga", 0.1663, 0.3294, 0.9994], ["Ga", 0.3343, 0.6656, 0.9997], ["Ga", 0.3342, 0.1656, 0.0009], ["Ga", 0.4994, 0.4967, 0.0014], ["Ga", 0.6656, 0.833, 0.0017], ["Ga", 0.5015, 0.9987, 0.9995], ["Ga", 0.668, 0.3328, 0.9986], ["Ga", 0.8369, 0.6642, 0.001], ["Ga", 0.8331, 0.165, 0.9993], ["N", 0.1664, 0.6632, 0.0138], ["N", 0.3348, 0.9987, 0.0134], ["N", 0.1676, 0.1646, 0.014], ["N", 0.3321, 0.4975, 0.0131], ["N", 0.4994, 0.8327, 0.014], ["N", 0.502, 0.3308, 0.0138], ["N", 0.6683, 0.6664, 0.0137], ["N", 0.8335, 0.9996, 0.0136], ["N", 0.6674, 0.1662, 0.0128], ["N", 0.8337, 0.4959, 0.0137], ["N", 0.0017, 0.8322, 0.0137], ["N", 0.9995, 0.3304, 0.0131], ["Ga", 0.1666, 0.6661, 0.0551], ["Ga", 0.3337, 0.9998, 0.055], ["Ga", 0.1669, 0.1667, 0.0552], ["Ga", 0.3328, 0.4997, 0.0549], ["Ga", 0.4996, 0.8334, 0.0553], ["Ga", 0.5007, 0.3327, 0.0552], ["Ga", 0.6671, 0.6667, 0.0553], ["Ga", 0.8337, 0.0005, 0.0552], ["Ga", 0.6669, 0.1668, 0.0546], ["Ga", 0.8333, 0.4989, 0.0551], ["Ga", 0.0006, 0.8334, 0.0552], ["Ga", 0.9999, 0.3329, 0.0548], ["N", 0.0, 0.5, 0.0687], ["N", 0.1667, 0.8333, 0.0687], ["N", 0.0, 0.0, 0.0687], ["N", 0.1667, 0.3333, 0.0687], ["N", 0.3333, 0.6667, 0.0687], ["N", 0.3333, 0.1667, 0.0687], ["N", 0.5, 0.5, 0.0687], ["N", 0.6667, 0.8333, 0.0687], ["N", 0.5, 0.0, 0.0687], ["N", 0.6667, 0.3333, 0.0687], ["N", 0.8333, 0.6667, 0.0687], ["N", 0.8333, 0.1667, 0.0687], ["Ga", 0.0, 0.5, 0.1103], ["Ga", 0.1667, 0.8333, 0.1103], ["Ga", 0.0, 0.0, 0.1103], ["Ga", 0.1667, 0.3333, 0.1103], ["Ga", 0.3333, 0.6667, 0.1103], ["Ga", 0.3333, 0.1667, 0.1103], ["Ga", 0.5, 0.5, 0.1103], ["Ga", 0.6667, 0.8333, 0.1103], ["Ga", 0.5, 0.0, 0.1103], ["Ga", 0.6667, 0.3333, 0.1103], ["Ga", 0.8333, 0.6667, 0.1103], ["Ga", 0.8333, 0.1667, 0.1103], ["N", 0.1667, 0.6667, 0.1239], ["N", 0.3333, 1.0, 0.1239], ["N", 0.1667, 0.1667, 0.1239], ["N", 0.3333, 0.5, 0.1239], ["N", 0.5, 0.8333, 0.1239], ["N", 0.5, 0.3333, 0.1239], ["N", 0.6667, 0.6667, 0.1239], ["N", 0.8333, 1.0, 0.1239], ["N", 0.6667, 0.1667, 0.1239], ["N", 0.8333, 0.5, 0.1239], ["N", 0.0, 0.8333, 0.1239], ["N", 1.0, 0.3333, 0.1239], ["Ga", 0.1667, 0.6667, 0.1655], ["Ga", 0.3333, 1.0, 0.1655], ["Ga", 0.1667, 0.1667, 0.1655], ["Ga", 0.3333, 0.5, 0.1655], ["Ga", 0.5, 0.8333, 0.1655], ["Ga", 0.5, 0.3333, 0.1655], ["Ga", 0.6667, 0.6667, 0.1655], ["Ga", 0.8333, 1.0, 0.1655], ["Ga", 0.6667, 0.1667, 0.1655], ["Ga", 0.8333, 0.5, 0.1655], ["Ga", 0.0, 0.8333, 0.1655], ["Ga", 1.0, 0.3333, 0.1655], ["N", 0.0, 0.5, 0.1791], ["N", 0.1667, 0.8333, 0.1791], ["N", 0.0, 0.0, 0.1791], ["N", 0.1667, 0.3333, 0.1791], ["N", 0.3333, 0.6667, 0.1791], ["N", 0.3333, 0.1667, 0.1791], ["N", 0.5, 0.5, 0.1791], ["N", 0.6667, 0.8333, 0.1791], ["N", 0.5, 0.0, 0.1791], ["N", 0.6667, 0.3333, 0.1791], ["N", 0.8333, 0.6667, 0.1791], ["N", 0.8333, 0.1667, 0.1791], ["Ga", 0.0, 0.5, 0.2206], ["Ga", 0.1667, 0.8333, 0.2206], ["Ga", 0.0, 0.0, 0.2206], ["Ga", 0.1667, 0.3333, 0.2206], ["Ga", 0.3333, 0.6667, 0.2206], ["Ga", 0.3333, 0.1667, 0.2206], ["Ga", 0.5, 0.5, 0.2206], ["Ga", 0.6667, 0.8333, 0.2206], ["Ga", 0.5, 0.0, 0.2206], ["Ga", 0.6667, 0.3333, 0.2206], ["Ga", 0.8333, 0.6667, 0.2206], ["Ga", 0.8333, 0.1667, 0.2206], ["N", 0.1667, 0.6667, 0.2342], ["N", 0.3333, 1.0, 0.2342], ["N", 0.1667, 0.1667, 0.2342], ["N", 0.3333, 0.5, 0.2342], ["N", 0.5, 0.8333, 0.2342], ["N", 0.5, 0.3333, 0.2342], ["N", 0.6667, 0.6667, 0.2342], ["N", 0.8333, 1.0, 0.2342], ["N", 0.6667, 0.1667, 0.2342], ["N", 0.8333, 0.5, 0.2342], ["N", 0.0, 0.8333, 0.2342], ["N", 1.0, 0.3333, 0.2342], ["H", 0.3333, 1.0, 0.2559], ["H", 0.1667, 0.1667, 0.2559], ["H", 0.3333, 0.5, 0.2559], ["H", 0.5, 0.8333, 0.2559], ["H", 0.6667, 0.6667, 0.2559], ["H", 0.6667, 0.1667, 0.2559], ["H", 0.8333, 0.5, 0.2559], ["H", 0.0, 0.8333, 0.2559], ["H", 1.0, 0.3333, 0.2559], ["Sc", 0.6755, 0.6632, 0.9447], ["Sc", 0.5596, 0.7329, 0.8324], ["O", 0.0019, 0.67, 0.6825], ["O", 0.29, 0.6234, 0.7436], ["O", 0.8038, 0.8236, 0.9125], ["O", 0.845, 0.9899, 0.7396], ["O", 0.9454, 0.094, 0.8477], ["Sc", 0.3567, 0.4063, 0.8273], ["O", 0.496, 0.1697, 0.9127], ["O", 0.4154, 0.1545, 0.7454], ["Sc", 0.5014, 0.9588, 0.8725], ["Sc", 0.3319, 0.9919, 0.9399], ["O", 0.5023, 0.5402, 0.8577], ["O", 0.3364, 0.3135, 0.9107], ["O", 0.9848, 0.5188, 0.7289], ["O", 0.0624, 0.9265, 0.8594], ["O", 0.4499, 0.3429, 0.8009], ["O", 0.3421, 0.6822, 0.9608], ["O", 0.6716, 0.3337, 0.6368], ["Sc", 0.2528, 0.6371, 0.8271], ["O", 0.1485, 0.3297, 0.6342], ["Ca", 0.5726, 0.5192, 0.7694], ["O", 0.8478, 0.3395, 0.9136], ["O", 0.6395, 0.9917, 0.9108], ["O", 0.9891, 0.1766, 0.6918], ["O", 0.6298, 0.0798, 0.8427], ["Sc", 0.4957, 0.818, 0.9341], ["O", 0.7393, 0.2641, 0.7334], ["O", 0.0211, 0.6481, 0.909], ["Sc", 0.9644, 0.3376, 0.7103], ["Sc", 0.848, 0.5124, 0.9331], ["O", 0.8404, 0.6795, 0.6365], ["O", 0.0085, 0.5068, 0.6335], ["O", 0.0311, 0.3205, 0.7501], ["O", 0.1375, 0.1236, 0.7411], ["O", 0.8305, 0.6464, 0.9621], ["Sc", 0.9168, 0.955, 0.8777], ["O", 0.1096, 0.5207, 0.7984], ["O", 0.7375, 0.8144, 0.8567], ["O", 0.8313, 0.1678, 0.792], ["Sc", 0.0068, 0.3269, 0.9359], ["O", 0.5446, 0.9441, 0.7475], ["O", 0.5002, 0.0043, 0.6378], ["O", 0.1684, 0.8652, 0.6354], ["O", 0.8474, 0.8443, 0.6869], ["Sc", 0.3287, 0.4859, 0.8912], ["O", 0.5271, 0.5131, 0.6371], ["O", 0.28, 0.2372, 0.8535], ["Sc", 0.3892, 0.54, 0.7166], ["O", 0.6352, 0.8788, 0.8028], ["O", 0.3495, 0.4055, 0.7504], ["O", 0.1629, 0.009, 0.688], ["Sc", 0.8518, 0.5114, 0.6566], ["O", 0.509, 0.6549, 0.9121], ["Sc", 0.3118, 0.1835, 0.7121], ["Sc", 0.654, 0.6558, 0.8853], ["O", 0.1464, 0.3049, 0.9606], ["Sc", 0.5564, 0.106, 0.7223], ["Sc", 0.0061, 0.8394, 0.6608], ["Ca", 0.0294, 0.4797, 0.8755], ["O", 0.3285, 0.832, 0.9132], ["O", 0.9952, 0.9933, 0.6348], ["Ca", 0.893, 0.4057, 0.7729], ["O", 0.6435, 0.8199, 0.6372], ["O", 0.1642, 0.2695, 0.7985], ["O", 0.9953, 0.0048, 0.9614], ["Sc", 0.45, 0.7601, 0.7696], ["Sc", 0.99, 0.1542, 0.6506], ["O", 0.1694, 0.5004, 0.6924], ["Sc", 0.3259, 0.0019, 0.6607], ["Sc", 0.9903, 0.0123, 0.7103], ["O", 0.4019, 0.5907, 0.8033], ["O", 0.3363, 0.9853, 0.8637], ["Sc", 0.3396, 0.151, 0.8833], ["O", 0.3352, 0.1664, 0.9609], ["O", 0.832, 0.3466, 0.6814], ["Sc", 0.9699, 0.1403, 0.7667], ["Sc", 0.6831, 0.1713, 0.6592], ["O", 0.4408, 0.7742, 0.8557], ["Sc", 0.2977, 0.2069, 0.7737], ["Ca", 0.5513, 0.0445, 0.7924], ["Sc", 0.7832, 0.466, 0.7193], ["O", 0.6751, 0.5195, 0.9145], ["O", 0.8251, 0.1596, 0.6346], ["Sc", 0.2068, 0.4531, 0.7718], ["O", 0.1333, 0.6924, 0.8524], ["O", 0.6698, 0.3314, 0.9584], ["Sc", 0.1504, 0.8264, 0.8835], ["O", 0.1845, 0.8271, 0.9615], ["O", 0.1809, 0.0367, 0.799], ["Sc", 0.835, 0.9908, 0.9381], ["O", 0.6899, 0.5083, 0.6833], ["O", 0.6615, 0.8313, 0.9614], ["O", 0.1986, 0.0137, 0.9116], ["O", 0.4784, 0.1677, 0.6874], ["Sc", 0.5031, 0.352, 0.6613], ["O", 0.5313, 0.7099, 0.6892], ["O", 0.165, 0.4873, 0.9129], ["Sc", 0.1599, 0.1547, 0.9368], ["Sc", 0.1195, 0.1125, 0.8299], ["Sc", 0.1561, 0.6687, 0.7066], ["Sc", 0.6704, 0.1699, 0.9319], ["Sc", 0.1753, 0.6612, 0.9376], ["O", 0.5616, 0.6956, 0.7443], ["Sc", 0.4846, 0.8305, 0.6618], ["O", 0.3377, 0.6745, 0.6351], ["O", 0.7536, 0.5033, 0.7576], ["O", 0.3538, 0.8266, 0.8], ["Sc", 0.6747, 0.6859, 0.6622], ["Sc", 0.7744, 0.0498, 0.8257], ["O", 0.6299, 0.0121, 0.6904], ["Ca", 0.1966, 0.872, 0.8196], ["O", 0.3844, 0.3698, 0.6935], ["O", 0.8274, 0.1605, 0.9588], ["O", 0.5156, 0.4928, 0.9626], ["O", 0.9904, 0.1337, 0.9129], ["Sc", 0.1739, 0.508, 0.6501], ["O", 0.3227, 0.8337, 0.6855], ["O", 0.2259, 0.4772, 0.8552], ["O", 0.3592, 0.1791, 0.6372], ["Sc", 0.5019, 0.3414, 0.9363], ["O", 0.0041, 0.4952, 0.9599], ["O", 0.5076, 0.0021, 0.9595], ["Sc", 0.6571, 0.875, 0.7199]]}, "structure_after_r2scan": {"lattice_angstrom": [[9.567, 5.524, 0.0], [-9.567, 5.524, 0.0], [0.0, 0.0, 47.088]], "sites_fractional": [["Ga", 0.0009, 0.5018, 0.5939], ["Ga", 0.1683, 0.8369, 0.5966], ["Ga", 0.0009, 0.9974, 0.5952], ["Ga", 0.1672, 0.3329, 0.5944], ["Ga", 0.3376, 0.6718, 0.5954], ["Ga", 0.3364, 0.1693, 0.5981], ["Ga", 0.5041, 0.5041, 0.5978], ["Ga", 0.6667, 0.8351, 0.5982], ["Ga", 0.4995, 0.0018, 0.5972], ["Ga", 0.6652, 0.334, 0.5968], ["Ga", 0.8339, 0.6703, 0.5961], ["Ga", 0.8316, 0.1671, 0.5948], ["N", 0.1695, 0.6707, 0.5822], ["N", 0.3355, 0.003, 0.5828], ["N", 0.1692, 0.1666, 0.5827], ["N", 0.3359, 0.502, 0.583], ["N", 0.503, 0.8381, 0.5827], ["N", 0.501, 0.3365, 0.583], ["N", 0.668, 0.6704, 0.5828], ["N", 0.8332, 0.9998, 0.5826], ["N", 0.6651, 0.1678, 0.5827], ["N", 0.832, 0.5014, 0.5827], ["N", 0.0009, 0.8324, 0.5818], ["N", 0.9994, 0.3333, 0.5814], ["Ga", 0.1675, 0.6681, 0.5408], ["Ga", 0.3339, 0.0007, 0.5414], ["Ga", 0.1677, 0.1664, 0.541], ["Ga", 0.3345, 0.5005, 0.5412], ["Ga", 0.5011, 0.8347, 0.5412], ["Ga", 0.4999, 0.3338, 0.5415], ["Ga", 0.6667, 0.6673, 0.5414], ["Ga", 0.8327, 0.9992, 0.5411], ["Ga", 0.6658, 0.1667, 0.5411], ["Ga", 0.8324, 0.5002, 0.541], ["Ga", 0.0001, 0.8329, 0.5407], ["Ga", 0.9998, 0.333, 0.5403], ["N", 0.0, 0.5, 0.5271], ["N", 0.1667, 0.8333, 0.5271], ["N", 0.0, 0.0, 0.5271], ["N", 0.1667, 0.3333, 0.5271], ["N", 0.3333, 0.6667, 0.5271], ["N", 0.3333, 0.1667, 0.5271], ["N", 0.5, 0.5, 0.5271], ["N", 0.6667, 0.8333, 0.5271], ["N", 0.5, 0.0, 0.5271], ["N", 0.6667, 0.3333, 0.5271], ["N", 0.8333, 0.6667, 0.5271], ["N", 0.8333, 0.1667, 0.5271], ["Ga", 0.0, 0.5, 0.4855], ["Ga", 0.1667, 0.8333, 0.4855], ["Ga", 0.0, 0.0, 0.4855], ["Ga", 0.1667, 0.3333, 0.4855], ["Ga", 0.3333, 0.6667, 0.4855], ["Ga", 0.3333, 0.1667, 0.4855], ["Ga", 0.5, 0.5, 0.4855], ["Ga", 0.6667, 0.8333, 0.4855], ["Ga", 0.5, 0.0, 0.4855], ["Ga", 0.6667, 0.3333, 0.4855], ["Ga", 0.8333, 0.6667, 0.4855], ["Ga", 0.8333, 0.1667, 0.4855], ["N", 0.1667, 0.6667, 0.4719], ["N", 0.3333, 1.0, 0.4719], ["N", 0.1667, 0.1667, 0.4719], ["N", 0.3333, 0.5, 0.4719], ["N", 0.5, 0.8333, 0.4719], ["N", 0.5, 0.3333, 0.4719], ["N", 0.6667, 0.6667, 0.4719], ["N", 0.8333, 1.0, 0.4719], ["N", 0.6667, 0.1667, 0.4719], ["N", 0.8333, 0.5, 0.4719], ["N", 0.0, 0.8333, 0.4719], ["N", 1.0, 0.3333, 0.4719], ["Ga", 0.1667, 0.6667, 0.4304], ["Ga", 0.3333, 1.0, 0.4304], ["Ga", 0.1667, 0.1667, 0.4304], ["Ga", 0.3333, 0.5, 0.4304], ["Ga", 0.5, 0.8333, 0.4304], ["Ga", 0.5, 0.3333, 0.4304], ["Ga", 0.6667, 0.6667, 0.4304], ["Ga", 0.8333, 1.0, 0.4304], ["Ga", 0.6667, 0.1667, 0.4304], ["Ga", 0.8333, 0.5, 0.4304], ["Ga", 0.0, 0.8333, 0.4304], ["Ga", 1.0, 0.3333, 0.4304], ["N", 0.0, 0.5, 0.4168], ["N", 0.1667, 0.8333, 0.4168], ["N", 0.0, 0.0, 0.4168], ["N", 0.1667, 0.3333, 0.4168], ["N", 0.3333, 0.6667, 0.4168], ["N", 0.3333, 0.1667, 0.4168], ["N", 0.5, 0.5, 0.4168], ["N", 0.6667, 0.8333, 0.4168], ["N", 0.5, 0.0, 0.4168], ["N", 0.6667, 0.3333, 0.4168], ["N", 0.8333, 0.6667, 0.4168], ["N", 0.8333, 0.1667, 0.4168], ["Ga", 0.0, 0.5, 0.3752], ["Ga", 0.1667, 0.8333, 0.3752], ["Ga", 0.0, 0.0, 0.3752], ["Ga", 0.1667, 0.3333, 0.3752], ["Ga", 0.3333, 0.6667, 0.3752], ["Ga", 0.3333, 0.1667, 0.3752], ["Ga", 0.5, 0.5, 0.3752], ["Ga", 0.6667, 0.8333, 0.3752], ["Ga", 0.5, 0.0, 0.3752], ["Ga", 0.6667, 0.3333, 0.3752], ["Ga", 0.8333, 0.6667, 0.3752], ["Ga", 0.8333, 0.1667, 0.3752], ["N", 0.1667, 0.6667, 0.3616], ["N", 0.3333, 1.0, 0.3616], ["N", 0.1667, 0.1667, 0.3616], ["N", 0.3333, 0.5, 0.3616], ["N", 0.5, 0.8333, 0.3616], ["N", 0.5, 0.3333, 0.3616], ["N", 0.6667, 0.6667, 0.3616], ["N", 0.8333, 1.0, 0.3616], ["N", 0.6667, 0.1667, 0.3616], ["N", 0.8333, 0.5, 0.3616], ["N", 0.0, 0.8333, 0.3616], ["N", 1.0, 0.3333, 0.3616], ["H", 0.3333, 1.0, 0.34], ["H", 0.1667, 0.1667, 0.34], ["H", 0.3333, 0.5, 0.34], ["H", 0.5, 0.8333, 0.34], ["H", 0.6667, 0.6667, 0.34], ["H", 0.6667, 0.1667, 0.34], ["H", 0.8333, 0.5, 0.34], ["H", 0.0, 0.8333, 0.34], ["H", 1.0, 0.3333, 0.34], ["Ga", 0.9993, 0.4979, 0.9998], ["Ga", 0.166, 0.8304, 0.9999], ["Ga", 0.9995, 0.9982, 0.0], ["Ga", 0.1648, 0.3296, 0.999], ["Ga", 0.3327, 0.6658, 0.9995], ["Ga", 0.3327, 0.1659, 0.0005], ["Ga", 0.498, 0.4968, 0.0009], ["Ga", 0.664, 0.8331, 0.0015], ["Ga", 0.5001, 0.9992, 0.9991], ["Ga", 0.6665, 0.3329, 0.9982], ["Ga", 0.8355, 0.6644, 0.0006], ["Ga", 0.8316, 0.1654, 0.999], ["N", 0.1652, 0.6635, 0.0136], ["N", 0.3337, 0.999, 0.0132], ["N", 0.1664, 0.165, 0.0137], ["N", 0.3309, 0.4978, 0.0129], ["N", 0.4982, 0.8331, 0.0137], ["N", 0.5008, 0.3311, 0.0135], ["N", 0.667, 0.6665, 0.0135], ["N", 0.8324, 1.0, 0.0133], ["N", 0.6662, 0.1666, 0.0126], ["N", 0.8324, 0.4962, 0.0134], ["N", 0.0005, 0.8323, 0.0135], ["N", 0.9983, 0.3307, 0.0129], ["Ga", 0.1664, 0.6661, 0.055], ["Ga", 0.3336, 0.9999, 0.0548], ["Ga", 0.1668, 0.1668, 0.055], ["Ga", 0.3325, 0.4996, 0.0548], ["Ga", 0.4994, 0.8335, 0.0551], ["Ga", 0.5006, 0.3328, 0.055], ["Ga", 0.667, 0.6667, 0.0552], ["Ga", 0.8335, 0.0006, 0.055], ["Ga", 0.6667, 0.1669, 0.0545], ["Ga", 0.8331, 0.499, 0.0549], ["Ga", 0.0003, 0.8334, 0.055], ["Ga", 0.9998, 0.333, 0.0547], ["N", 0.0, 0.5, 0.0687], ["N", 0.1667, 0.8333, 0.0687], ["N", 0.0, 0.0, 0.0687], ["N", 0.1667, 0.3333, 0.0687], ["N", 0.3333, 0.6667, 0.0687], ["N", 0.3333, 0.1667, 0.0687], ["N", 0.5, 0.5, 0.0687], ["N", 0.6667, 0.8333, 0.0687], ["N", 0.5, 0.0, 0.0687], ["N", 0.6667, 0.3333, 0.0687], ["N", 0.8333, 0.6667, 0.0687], ["N", 0.8333, 0.1667, 0.0687], ["Ga", 0.0, 0.5, 0.1103], ["Ga", 0.1667, 0.8333, 0.1103], ["Ga", 0.0, 0.0, 0.1103], ["Ga", 0.1667, 0.3333, 0.1103], ["Ga", 0.3333, 0.6667, 0.1103], ["Ga", 0.3333, 0.1667, 0.1103], ["Ga", 0.5, 0.5, 0.1103], ["Ga", 0.6667, 0.8333, 0.1103], ["Ga", 0.5, 0.0, 0.1103], ["Ga", 0.6667, 0.3333, 0.1103], ["Ga", 0.8333, 0.6667, 0.1103], ["Ga", 0.8333, 0.1667, 0.1103], ["N", 0.1667, 0.6667, 0.1239], ["N", 0.3333, 1.0, 0.1239], ["N", 0.1667, 0.1667, 0.1239], ["N", 0.3333, 0.5, 0.1239], ["N", 0.5, 0.8333, 0.1239], ["N", 0.5, 0.3333, 0.1239], ["N", 0.6667, 0.6667, 0.1239], ["N", 0.8333, 1.0, 0.1239], ["N", 0.6667, 0.1667, 0.1239], ["N", 0.8333, 0.5, 0.1239], ["N", 0.0, 0.8333, 0.1239], ["N", 1.0, 0.3333, 0.1239], ["Ga", 0.1667, 0.6667, 0.1655], ["Ga", 0.3333, 1.0, 0.1655], ["Ga", 0.1667, 0.1667, 0.1655], ["Ga", 0.3333, 0.5, 0.1655], ["Ga", 0.5, 0.8333, 0.1655], ["Ga", 0.5, 0.3333, 0.1655], ["Ga", 0.6667, 0.6667, 0.1655], ["Ga", 0.8333, 1.0, 0.1655], ["Ga", 0.6667, 0.1667, 0.1655], ["Ga", 0.8333, 0.5, 0.1655], ["Ga", 0.0, 0.8333, 0.1655], ["Ga", 1.0, 0.3333, 0.1655], ["N", 0.0, 0.5, 0.1791], ["N", 0.1667, 0.8333, 0.1791], ["N", 0.0, 0.0, 0.1791], ["N", 0.1667, 0.3333, 0.1791], ["N", 0.3333, 0.6667, 0.1791], ["N", 0.3333, 0.1667, 0.1791], ["N", 0.5, 0.5, 0.1791], ["N", 0.6667, 0.8333, 0.1791], ["N", 0.5, 0.0, 0.1791], ["N", 0.6667, 0.3333, 0.1791], ["N", 0.8333, 0.6667, 0.1791], ["N", 0.8333, 0.1667, 0.1791], ["Ga", 0.0, 0.5, 0.2206], ["Ga", 0.1667, 0.8333, 0.2206], ["Ga", 0.0, 0.0, 0.2206], ["Ga", 0.1667, 0.3333, 0.2206], ["Ga", 0.3333, 0.6667, 0.2206], ["Ga", 0.3333, 0.1667, 0.2206], ["Ga", 0.5, 0.5, 0.2206], ["Ga", 0.6667, 0.8333, 0.2206], ["Ga", 0.5, 0.0, 0.2206], ["Ga", 0.6667, 0.3333, 0.2206], ["Ga", 0.8333, 0.6667, 0.2206], ["Ga", 0.8333, 0.1667, 0.2206], ["N", 0.1667, 0.6667, 0.2342], ["N", 0.3333, 1.0, 0.2342], ["N", 0.1667, 0.1667, 0.2342], ["N", 0.3333, 0.5, 0.2342], ["N", 0.5, 0.8333, 0.2342], ["N", 0.5, 0.3333, 0.2342], ["N", 0.6667, 0.6667, 0.2342], ["N", 0.8333, 1.0, 0.2342], ["N", 0.6667, 0.1667, 0.2342], ["N", 0.8333, 0.5, 0.2342], ["N", 0.0, 0.8333, 0.2342], ["N", 1.0, 0.3333, 0.2342], ["H", 0.3333, 1.0, 0.2559], ["H", 0.1667, 0.1667, 0.2559], ["H", 0.3333, 0.5, 0.2559], ["H", 0.5, 0.8333, 0.2559], ["H", 0.6667, 0.6667, 0.2559], ["H", 0.6667, 0.1667, 0.2559], ["H", 0.8333, 0.5, 0.2559], ["H", 0.0, 0.8333, 0.2559], ["H", 1.0, 0.3333, 0.2559], ["Sc", 0.6719, 0.6633, 0.9443], ["Sc", 0.5438, 0.7259, 0.8325], ["O", 0.0037, 0.6675, 0.6821], ["O", 0.2829, 0.6168, 0.7432], ["O", 0.796, 0.8238, 0.9121], ["O", 0.8407, 0.9839, 0.7392], ["O", 0.9377, 0.0934, 0.8472], ["Sc", 0.3493, 0.4026, 0.8269], ["O", 0.492, 0.1696, 0.9123], ["O", 0.4098, 0.1492, 0.7457], ["Sc", 0.4899, 0.9523, 0.8725], ["Sc", 0.3274, 0.991, 0.9395], ["O", 0.4951, 0.5401, 0.8575], ["O", 0.3316, 0.3129, 0.9103], ["O", 0.9819, 0.5146, 0.7288], ["O", 0.0492, 0.9217, 0.8594], ["O", 0.4457, 0.3426, 0.8009], ["O", 0.3378, 0.6819, 0.9606], ["O", 0.6727, 0.332, 0.6366], ["Sc", 0.2378, 0.6303, 0.8264], ["O", 0.1454, 0.3285, 0.6339], ["Ca", 0.57, 0.517, 0.7691], ["O", 0.8431, 0.339, 0.9134], ["O", 0.6332, 0.9907, 0.9103], ["O", 0.9884, 0.1739, 0.6916], ["O", 0.6163, 0.0666, 0.8416], ["Sc", 0.4916, 0.8179, 0.934], ["O", 0.7333, 0.2597, 0.733], ["O", 0.0159, 0.6474, 0.9089], ["Sc", 0.9661, 0.3357, 0.7099], ["Sc", 0.8433, 0.5119, 0.933], ["O", 0.8417, 0.678, 0.6361], ["O", 0.0079, 0.5055, 0.633], ["O", 0.0238, 0.3126, 0.7501], ["O", 0.134, 0.1198, 0.7412], ["O", 0.8268, 0.6471, 0.9617], ["Sc", 0.9084, 0.9583, 0.8777], ["O", 0.0985, 0.5122, 0.7978], ["O", 0.7254, 0.8192, 0.8562], ["O", 0.823, 0.1533, 0.792], ["Sc", 0.0025, 0.3267, 0.9358], ["O", 0.5366, 0.9378, 0.7473], ["O", 0.5006, 0.0031, 0.6377], ["O", 0.1704, 0.8652, 0.6351], ["O", 0.8504, 0.8435, 0.6858], ["Sc", 0.3218, 0.4851, 0.8908], ["O", 0.5294, 0.5114, 0.6367], ["O", 0.2738, 0.2339, 0.8532], ["Sc", 0.3869, 0.5374, 0.7165], ["O", 0.6188, 0.866, 0.8018], ["O", 0.3446, 0.3989, 0.75], ["O", 0.1627, 0.0097, 0.6877], ["Sc", 0.8529, 0.5103, 0.6566], ["O", 0.5026, 0.656, 0.9116], ["Sc", 0.3095, 0.1835, 0.7123], ["Sc", 0.6475, 0.6589, 0.8851], ["O", 0.1425, 0.3045, 0.9603], ["Sc", 0.5506, 0.1018, 0.7225], ["Sc", 0.007, 0.8376, 0.6606], ["Ca", 0.0219, 0.4792, 0.8759], ["O", 0.3244, 0.832, 0.913], ["O", 0.9965, 0.9923, 0.6343], ["Ca", 0.8842, 0.3963, 0.7723], ["O", 0.6436, 0.8182, 0.637], ["O", 0.1622, 0.2684, 0.7986], ["O", 0.9924, 0.0041, 0.9611], ["Sc", 0.4416, 0.7539, 0.7697], ["Sc", 0.9888, 0.1507, 0.6505], ["O", 0.1666, 0.4977, 0.6921], ["Sc", 0.326, 0.0012, 0.6608], ["Sc", 0.9875, 0.0086, 0.7102], ["O", 0.3874, 0.5844, 0.8031], ["O", 0.3265, 0.9823, 0.8632], ["Sc", 0.3359, 0.151, 0.8831], ["O", 0.3316, 0.1661, 0.9605], ["O", 0.8324, 0.3455, 0.6814], ["Sc", 0.964, 0.1323, 0.7667], ["Sc", 0.6831, 0.1698, 0.6596], ["O", 0.4247, 0.768, 0.8554], ["Sc", 0.2931, 0.2036, 0.7736], ["Ca", 0.5416, 0.0363, 0.7924], ["Sc", 0.7815, 0.462, 0.7188], ["O", 0.6702, 0.5205, 0.914], ["O", 0.8243, 0.1578, 0.6345], ["Sc", 0.2002, 0.4473, 0.7715], ["O", 0.1202, 0.6893, 0.8518], ["O", 0.6659, 0.3314, 0.958], ["Sc", 0.1397, 0.8253, 0.8831], ["O", 0.1805, 0.827, 0.9612], ["O", 0.1701, 0.033, 0.7989], ["Sc", 0.8318, 0.9907, 0.9385], ["O", 0.6907, 0.5069, 0.6829], ["O", 0.6581, 0.8309, 0.9612], ["O", 0.1946, 0.0137, 0.9112], ["O", 0.4766, 0.167, 0.6876], ["Sc", 0.5036, 0.3507, 0.6613], ["O", 0.531, 0.7083, 0.6891], ["O", 0.1593, 0.487, 0.9127], ["Sc", 0.1564, 0.1545, 0.9364], ["Sc", 0.1116, 0.1112, 0.8298], ["Sc", 0.1549, 0.6656, 0.7072], ["Sc", 0.6654, 0.1687, 0.9315], ["Sc", 0.1711, 0.6608, 0.9373], ["O", 0.5536, 0.6898, 0.7443], ["Sc", 0.4843, 0.829, 0.6619], ["O", 0.337, 0.6728, 0.6349], ["O", 0.7489, 0.4994, 0.757], ["O", 0.3393, 0.819, 0.7991], ["Sc", 0.6752, 0.6845, 0.6624], ["Sc", 0.7617, 0.0341, 0.8255], ["O", 0.6271, 0.0094, 0.6905], ["Ca", 0.1868, 0.8691, 0.8192], ["O", 0.3834, 0.3694, 0.6932], ["O", 0.8235, 0.1602, 0.9586], ["O", 0.5117, 0.4931, 0.9622], ["O", 0.9852, 0.1325, 0.9128], ["Sc", 0.1725, 0.5076, 0.6501], ["O", 0.3212, 0.8303, 0.6852], ["O", 0.2163, 0.4734, 0.8552], ["O", 0.3619, 0.1784, 0.6368], ["Sc", 0.4975, 0.3419, 0.9359], ["O", 0.0002, 0.495, 0.9597], ["O", 0.5041, 0.0026, 0.9592], ["Sc", 0.6503, 0.8722, 0.7205]]}, "definitions": "The barrier for holes is the channel's valence edge less the insulator's, and that for electrons is the insulator's conduction edge less the channel's. By our own rule, the glass's valence edge passes over one filled level for every 20 anions, which in oxides usually puts it 0.2 to 0.7 eV under the highest, and with nitrogen can put it further. Its conduction edge passes over up to as many empty levels that are spread over fewer than ten atoms.", "run_times": ["r²SCAN and HSE06 on the channel's crystal (4 atoms): 11 s on 16 vCPUs (Intel Xeon).", "melt, quench and vibrations of the glass with PET-MAD, 6 runs (108 atoms): 1,963 to 2,852 s each on 4 vCPUs (AMD EPYC).", "r²SCAN relaxation of the glass in the DFT code, 6 runs (108 atoms): 158 to 622 s each on 16 vCPUs (AMD EPYC, Intel Xeon).", "levels of the glass in the DFT code, once with HSE06 and twice with dielectric-dependent PBE0, 6 runs (108 atoms): 505 to 975 s each on 16 vCPUs (AMD EPYC, Intel Xeon).", "melt and quench of the insulator on the channel with PET-MAD, 10 runs (292 atoms): 872 to 2,027 s each on 16 vCPUs (AMD EPYC, Intel Xeon).", "r²SCAN relaxation of the stack in the DFT code, 10 runs (382 atoms): 420 to 1,007 s each on 16 vCPUs (Intel Xeon)."]}